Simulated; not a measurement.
{"formula": "CrBrCl2", "space_group": "C2/m", "property": "orbital make-up of the electronic states", "method": {"name": "r²SCAN+U+rVV10 (U = 1 eV on Cr), with Löwdin's projections of the states", "program": "our DFT code", "known_error": "In our tests on eleven compounds of Cr to Ni, VASP's U, which acts on other orbitals than our DFT code's, gave the d states 1 to 9 points more of the valence edge, in one made the lowest empty state another band's, and moved the d states' centre up by up to 0.4 eV and the anion's p down by up to 0.6 in the five where those were compared, while another choice of orbitals often changes a share by 10 to 60% of itself."}, "notes": ["Our DFT code projects the states on free atoms' orbitals, made orthogonal by Löwdin's method, and our own script averages over energy, so counts and shares are approximate.", "A shell's centre is the mean energy of the middle 80% of its filled states, over all its element's atoms, and its marks are the means around their 10% and 90% points. Its count includes its share of the bonds, so a formally empty shell has one too.", "Energies are from the valence-band top, and states are counted down to −17 eV. A shell may have gaps between its marks, so its centre is a mean and needn't be a level. Weight in a distant band can pull a mark far out, and the centre too.", "The U lowers the filled states of the shell that it acts on and raises the empty ones, so these figures depend on its size.", "The shares of the highest filled and the lowest empty state are means over any states that are degenerate with them. Those within 0.3 eV can differ, since a flatter band nearby can outweigh that state.", "The rest of the states lies in shells that aren't named, such as most elements' outer s, or in no orbital, as between the atoms. Most metals' empty p shells aren't projected on, so their neighbours' counts and shares take in part of that weight.", "These states are calculated without spin–orbit coupling, which would split Br 4p.", "The remaining notes are on the crystal's structure and ground state.", "In our tests on five chlorides and bromides, the gap in r²SCAN with a U was up to 1.5 eV too narrow.", "r²SCAN+U+rVV10 can choose the wrong magnetic order, or give one to a crystal that really has none."], "caution": "The crystal's structure or ground state is in some doubt; see the notes after the results.", "values": {"filled_shells": {"Cr 3d": {"electrons_per_atom": 4.5, "centre_eV": -2.37, "lower_mark_eV": -5.0, "upper_mark_eV": -0.7}, "Br 4p": {"electrons_per_atom": 5.3, "centre_eV": -1.85, "lower_mark_eV": -3.8, "upper_mark_eV": -0.5}, "Cl 3p": {"electrons_per_atom": 5.4, "centre_eV": -2.6, "lower_mark_eV": -4.2, "upper_mark_eV": -0.8}}, "shares_within_0.3_eV_of_the_valence_band_top_percent": {"Br 4p": 53, "Cr 3d": 23, "Cl 3p": 22, "the rest": 1}, "shares_within_0.3_eV_of_the_conduction_band_bottom_percent": {"Cr 3d": 60, "Cl 3p": 20, "Br 4p": 14, "the rest": 6}, "shares_of_the_highest_filled_state_percent": {"Br 4p": 55, "Cr 3d": 26, "Cl 3p": 18, "the rest": 1}, "shares_of_the_lowest_empty_state_percent": {"Cr 3d": 64, "Br 4p": 15, "Cl 3p": 13, "the rest": 8}, "other_spins_edge_below_the_valence_band_top_eV": 0.5, "other_spins_edge_above_the_conduction_band_bottom_eV": 1.08, "top_and_bottom_have_opposite_spins": false}, "structure": {"cell": {"a": 6.014, "b": 10.738, "c": 6.15, "beta": 107.13}, "sites": [["Cr", "4g", 0, 0.1697, 0], ["Br", "4i", 0.227, 0, 0.2457], ["Cl", "8j", 0.2467, 0.3209, 0.227]], "relaxed_in": "r²SCAN+U+rVV10 (U = 1 eV on Cr)", "starting_structure": "a calculated one, made by putting other elements into a structure from the Materials Project or the Crystallography Open Database and relaxing it with the learned potential PET-OMat"}, "ground_state": {"method": "r²SCAN+U+rVV10", "program": "our DFT code", "energy_above_hull_meV_per_atom": 1, "magnetic_order": "ferromagnetic", "kind_of_order_is_decided_in_this_method": false}, "notes_on_the_results": {"notes": ["The remaining notes are on the crystal's structure and ground state.", "The magnetic order is undecided, since the lowest states are too close to rank with confidence.", "The gap depends on the order: in r²SCAN+U+rVV10 and on the same k-points, another state, with opposed spins and no net moment, has a gap that is 0.29 eV wider."]}, "run_times": {"this_property": ["Our DFT code, r²SCAN+U+rVV10 single point with density of states (8 atoms, 5×5×5 k-mesh, 1,210-point k-mesh for the density of states, spin-polarised): 79 s on 16 vCPUs (Intel Xeon)."]}}